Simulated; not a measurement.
{"formula": "AlN", "space_group": "P4_2/mnm", "property": "point defect", "of": {"defect": "N vacancy"}, "method": {"name": "DD-RSH-CAM supercell at one k-point, with the atoms held where r²SCAN left them after a search in PBEsol, and corrected for its size", "program": "VASP 6.6.1, with our DFT code for the band gap and the permittivities, and pydefect 0.10.1 for the correction", "known_error": "Seven anion vacancies' levels were 0.2 eV from measured ones on average."}, "notes": ["Charges from +3 to −3 were calculated, in a supercell of 64 atoms whose images lie 9.7 Å apart. There, at one mean-value k-point, away from Γ, VASP relaxed 18 defect structures with PBEsol, and then, with r²SCAN, the best at each charge that the defect held. A relaxation stops, often at its first step in the second functional, once it is predicted to gain under 4 meV more in the first or 8 meV in the second, and that gain is counted. One that runs out of steps may have up to 50 meV left. The size correction (after Kumagai and Oba) uses a static permittivity of 6.9 to 8.3 by axis.", "Each charge's spin was chosen at a k-point that splits degenerate levels, and in PBEsol unless another came close there, so a higher one may be the true one.", "The remaining notes are on the crystal's structure and ground state.", "The gap in r²SCAN is typically 20 to 30% too narrow, by our tests."], "caution": "Some of these results are doubtful; see the notes after them.", "structure": {"cell": {"a": 5.286, "c": 3.1}, "sites": [["Al", "4f", 0.1768, 0.1768, 0], ["N", "4g", 0.1848, 0.8152, 0]], "relaxed_in": "r²SCAN", "starting_structure": "a calculated one from the Open Quantum Materials Database"}, "values": {"host_band_gap_eV": 6.13, "stable_charges": [3, 2, 1, 0, -1, -2], "transition_levels": [{"charges": "+3/+2", "above_valence_band_eV": 1.17, "below_conduction_band_eV": 4.96}, {"charges": "+2/+1", "above_valence_band_eV": 1.46, "below_conduction_band_eV": 4.67}, {"charges": "+1/0", "above_valence_band_eV": 4.79, "below_conduction_band_eV": 1.34}, {"charges": "0/-1", "above_valence_band_eV": 5.42, "below_conduction_band_eV": 0.71}, {"charges": "-1/-2", "above_valence_band_eV": 5.96, "below_conduction_band_eV": 0.17}]}, "ground_state": {"method": "r²SCAN", "program": "our DFT code", "energy_above_hull_meV_per_atom": 33, "magnetic_order": "none"}, "notes_on_the_results": {"notes": ["VASP then ran DD-RSH-CAM on seven of the defect's structures and on the perfect cell, with the atoms held. Those are the states that were stable in r²SCAN or might become so, and the hybrid hasn't tested any other charge. The valence-band top is the perfect cell's highest level, moved by r²SCAN's step from its k-point to the true top, and the gap of 6.1 eV is DD-RSH-CAM's by our DFT code. DD-RSH-CAM's share of exact exchange falls from 100% at short range to 24% at long range, which is the inverse of the crystal's electronic permittivity, and is half way between at 0.3 Å.", "As the Fermi level rises through the gap, the defect's charge goes from +3 to +2, then +1, then 0, then −1, then −2. (+3/+2) lies 1.17 eV above the valence-band top and 4.96 eV below the conduction-band bottom. (+2/+1) lies 1.46 eV above the valence-band top and 4.67 eV below the conduction-band bottom. (+1/0) lies 4.79 eV above the valence-band top and 1.34 eV below the conduction-band bottom. (0/−1) lies 5.42 eV above the valence-band top and 0.71 eV below the conduction-band bottom. (−1/−2) lies 5.96 eV above the valence-band top and 0.17 eV below the conduction-band bottom.", "Counting from the valence-band top, the study from r²SCAN's energies, in HSE06's gap of 5.2 eV, has (+3/+2) at 0.51 eV; (+2/+1) at 0.88 eV; (+1/0) at 4.09 eV; (0/−1) at 4.73 eV. That puts (+3/+2) 4.69 eV, (+2/+1) 4.32 eV, (+1/0) 1.12 eV and (0/−1) 0.48 eV below HSE06's conduction-band bottom.", "At a charge of +3, its 4 nearest Al (at first 1.86 to 1.91 Å away) move about 0.45 Å outwards. At a charge of +2, with one unpaired electron, its 4 nearest Al (at first 1.86 to 1.91 Å away) move about 0.25 Å outwards. At a charge of +1, its 4 nearest Al (at first 1.86 to 1.91 Å away) move about 0.05 Å outwards. At a charge of 0, with one unpaired electron and 58% of the atoms' spin on three Al and two N, its 4 nearest Al (at first 1.86 to 1.91 Å away) move about 0.05 Å inwards. At a charge of −1, with two unpaired electrons, its 4 nearest Al (at first 1.86 to 1.91 Å away) move about 0.1 Å inwards.", "That near the conduction-band bottom, and at so high a charge, (−1/−2) may not lie in the gap at all, given the error of the correction for the cell's size.", "In r²SCAN another spin lay about as low at a charge of −1. The hybrid wasn't run with that spin, so such a charge may be more stable than it seems here.", "The remaining notes are on the crystal's structure and ground state.", "The crystal lies 33 meV per atom above another structure of this formula, a measured one (COD 9008860) in space group P6_3mc."]}, "run_times": {"this_property": ["Our DFT code, r²SCAN DFPT permittivity and Born charges with their ground state (8 atoms, 90 k-points, further k-points of its own for the field's response): 10 s on 4 vCPUs (AMD EPYC).", "Our DFT code, RPA@r²SCAN dielectric matrix at one q-point with its ground state (8 atoms, 8 k-points, 777 empty bands, 150 eV screening cutoff): 15 s on 4 vCPUs (Intel Xeon).", "Our DFT code, DD-RSH-CAM single point (8 atoms, 54 k-points): 7 s on 16 vCPUs (Intel Xeon).", "Our DFT code, DD-RSH-CAM's screened stand-in single point with band energies (8 atoms, 54 k-points, bands at 1 k-point): 8 s on 16 vCPUs (Intel Xeon).", "Our DFT code, r²SCAN single point (8 atoms, 90 k-points): 4 s on 4 vCPUs (AMD EPYC).", "Our DFT code, HSE06 single point with band energies (8 atoms, 54 k-points, bands at 1 k-point): 7 s on 16 vCPUs (AMD EPYC).", "Our DFT code, r²SCAN single point with band energies (8 atoms, 250 k-points, bands at 4 k-points): 5 s on 4 vCPUs (AMD EPYC).", "Our DFT code, r²SCAN DFPT Γ-point phonons, permittivity and Born charges with their ground state (8 atoms, 90 k-points, further k-points of its own for the field's response): 16 s on 4 vCPUs (AMD EPYC).", "pydefect, finite-size charge corrections, 28 runs: 2 to 3 s each on 4 vCPUs (AMD EPYC), summing to 64 s.", "Its runs, timed or not, include those on the perfect crystal, and the semilocal search for the defect's structures."]}}